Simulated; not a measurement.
{"formula": "EuY2Se4", "space_group": "Pnma", "property": "electric field gradients and quadrupole couplings", "method": {"name": "r²SCAN+rVV10", "program": "dft", "known_error": "In our tests on 74 crystals, none a known magnet or with a U, 83 quadrupole couplings lay typically 10% from the measured ones, but small ones can be far off, and in four salts with nearly degenerate d orbitals Fe's Mössbauer splittings were mostly 1.6 to 3 times too large."}, "notes": ["The gradients are for atoms at rest. Vzz is the tensor's principal value of largest size. A coupling is the size of eQVzz/h, for the isotope's tabulated quadrupole moment Q (Stone, IAEA, INDC(NDS)-0833, 2021). A site's number counts its element's sites in the structure's order.", "Spin–orbit coupling is left out, which can move the gradients at and beside Eu. In our tests it moved some heavy elements' by next to nothing, and Bi's in Bi₂Se₃ by over half.", "We haven't compared a gradient at Eu with measurement, so the known error doesn't cover it.", "The gradients are those of the magnetic state, whose order, uneven filling of the orbitals or slight distortion can give a site a gradient or an asymmetry that the structure's symmetry forbids. Where it makes a site's atoms differ, the largest is given. An NQR line leaves out the hyperfine field of that order, which would split it.", "The remaining notes are on the crystal's structure and ground state.", "r²SCAN can make the volume of a compound of divalent Eu 5% too small.", "r²SCAN puts europium's filled 4f states too high, so the real gap may be much wider than r²SCAN's.", "r²SCAN+rVV10 can choose the wrong magnetic order, or give one to a crystal that really has none."], "caution": "The crystal's structure or ground state is in some doubt; see the notes after the results.", "structure": {"cell": {"a": 12.409, "b": 4.105, "c": 14.817}, "sites": [["Eu", "4c", 0.2419, 0.25, 0.1645], ["Y", "4c", 0.0656, 0.25, 0.3893], ["Y", "4c", 0.0832, 0.25, 0.9021], ["Se", "4c", 0.091, 0.25, 0.5793], ["Se", "4c", 0.2933, 0.25, 0.8223], ["Se", "4c", 0.3668, 0.25, 0.5312], ["Se", "4c", 0.475, 0.25, 0.2845]], "relaxed_in": "r²SCAN+rVV10", "starting_structure": "a calculated one from the Materials Project"}, "values": {"sites": {"Eu": {"Vzz_1e21_V_per_m2": -2.18, "asymmetry": 0.76, "Vzz_axis": "along b", "isotope": "151Eu", "quadrupole_coupling_size_MHz": 47.6, "highest_NQR_line_MHz": 13.1}, "Y1": {"Vzz_1e21_V_per_m2": -2.97, "asymmetry": 0.79}, "Y2": {"Vzz_1e21_V_per_m2": 0.78, "asymmetry": 0.38}, "Se1": {"Vzz_1e21_V_per_m2": -4.41, "asymmetry": 0.45}, "Se2": {"Vzz_1e21_V_per_m2": -3.96, "asymmetry": 0.1}, "Se3": {"Vzz_1e21_V_per_m2": -2.64, "asymmetry": 0.06}, "Se4": {"Vzz_1e21_V_per_m2": -5.39, "asymmetry": 0.65}}}, "ground_state": {"method": "r²SCAN+rVV10", "program": "dft", "energy_above_hull_meV_per_atom": 0, "magnetic_order": "antiferromagnetic", "kind_of_order_is_decided_in_this_method": false}, "notes_on_the_results": {"notes": ["The remaining notes are on the crystal's structure and ground state.", "Learned potentials relaxed some other structures of this formula and put them higher, and DFT didn't calculate them, so one may still be lower.", "The magnetic order is undecided, since the lowest states are too close to rank with confidence."]}, "run_times": {"this_property": ["r²SCAN+rVV10 single point with electric field gradients (28 atoms, 60 k-points, spin-polarised): 2.8 min on 16 vCPUs (AMD EPYC)."]}}